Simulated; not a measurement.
{"formula": "BaCoN3", "space_group": "Cmcm", "property": "magnetic ordering temperature, exchange couplings and magnons", "method": {"name": "r²SCAN linear response, with a classical Monte Carlo", "program": "The DFT code and UppASD 6.0.2"}, "notes": ["The spins are turned slightly, with all the electrons free to relax, and the energy is mapped on E = −Σ J e·e over pairs of unit vectors, so a positive J favours parallel spins.", "The Curie–Weiss temperature is much rougher than an ordering temperature, and can have the wrong sign where couplings compete.", "A coupling's neighbours are the number of such pairs that an atom of its first site has, on average.", "An element's sites are numbered as they come in the structure.", "The remaining notes are on the crystal's structure and ground state.", "r²SCAN can give a metal moments that are too large, or that the real one lacks, and can choose the wrong order."], "caution": "Some of these results are doubtful; see the notes after them.", "values": {"neel_temperature_K": 346, "mean_field_temperature_K": 667, "curie_weiss_temperature_K": 649, "model_keeps_the_order": true, "magnon_bandwidth_meV": 426, "fastest_magnon_speed_km_per_s": 8.7, "slowest_magnon_speed_km_per_s": 2.6, "mean_spins_with_what_they_induce_μB": {"Co": 1.72}, "chief_couplings": [{"pair": "Co–Co", "distance_Å": 3.62, "neighbours": 2, "spins": "parallel", "J_meV": 48.1}, {"pair": "Co–Co", "distance_Å": 4.07, "neighbours": 2, "spins": "parallel", "J_meV": 42.0}, {"pair": "Co–Co", "distance_Å": 5.45, "neighbours": 4, "spins": "parallel", "J_meV": -4.6}, {"pair": "Co–Co", "distance_Å": 5.45, "neighbours": 4, "spins": "opposed", "J_meV": 0.0}, {"pair": "Co–Co", "distance_Å": 5.75, "neighbours": 2, "spins": "parallel", "J_meV": 4.3}, {"pair": "Co–Co", "distance_Å": 7.05, "neighbours": 4, "spins": "parallel", "J_meV": 1.0}]}, "structure": {"cell": {"a": 4.074, "b": 12.722, "c": 5.754}, "sites": [["Ba", "4c", 0, 0.3825, 0.25], ["Co", "4c", 0, 0.0861, 0.25], ["N", "4a", 0, 0, 0], ["N", "8g", 0.1478, 0.6812, 0.25]], "relaxed_in": "r²SCAN", "starting_structure": "a calculated one from the Alexandria database"}, "ground_state": {"method": "r²SCAN", "program": "dft", "energy_above_hull_meV_per_atom": 19, "magnetic_order": "antiferromagnetic", "kind_of_order_is_decided_in_this_method": false}, "notes_on_the_results": {"notes": ["In this calculation it is a metal. The moment on N1 (0.44 μB) counts as induced, and not as a spin. Induced moments are by Hirshfeld's partitioning.", "All of one atom's couplings add up to: Co +172 meV. In such a sum each counts as positive where it favours this order. The model fades them out between 12 and 24 Å, and each sum is of the faded ones, though the chief couplings are given whole. In the model, parallel spins lie 2.3 meV per spin above this order, with the structure held.", "In the model this order is stable against every small turn, so no spiral, canting or other order lies lower.", "The magnons are from linear spin-wave theory without anisotropy. The higher magnons would be broadened by the electrons' spin flips.", "The response is on a k-mesh of 288 points, with a smearing of 0.1 eV.", "A metal's distant couplings converge slowly. In our test on 142 metals of up to 16 atoms, by the force theorem, a k-mesh 1.5 times as fine, with the couplings faded out by 36 Å, changed the mean-field temperature by a median 1%. It changed those stiffnesses and magnon speeds that we would give as values by a median 3%, and one in ten by over 14%, and it reversed the order's stability against small turns in 9 of the metals.", "The remaining notes are on the crystal's structure and ground state.", "The crystal lies 19 meV per atom above another structure of this formula, one from Alexandria in space group C2/m.", "The magnetic order is undecided, since the lowest states are too close to rank with confidence.", "The ground state's bands, in r²SCAN, touch or overlap only slightly, and that functional can close a real gap."]}, "run_times": {"this_property": ["r²SCAN single point (20 atoms, 60 k-points, spin-polarised, light settings): 20 s on 4 vCPUs (Intel Xeon).", "r²SCAN single point with exchange couplings (20 atoms, 288 k-points, spin-polarised): 17 min on 8 vCPUs (Intel Xeon).", "UppASD, classical Heisenberg Monte Carlo temperature scan with the model's ground state and spin waves (4 spins and 1,568 couplings per cell, supercells of some thousands of spins): 8.3 min on 2 vCPUs (AMD EPYC).", "Together these used 2.6 vCPU-hours."]}}